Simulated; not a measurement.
{"formula": "MnV2O4", "space_group": "Fd-3m", "property": "relaxed structure and ground state", "method": {"name": "HSEsol", "program": "dft", "in_general": "The crystal is relaxed with density functional theory in a plane-wave PAW code, using HSEsol, a hybrid of PBEsol with a quarter of exact exchange at short range, with spin. DFT starts from a learned potential's guess (PET-MAD or PET-OMat) where that lies near the starting structure, and from the starting structure too where the guess goes far. A few collinear magnetic orders are tried wherever a moment survives, and the relaxation keeps the starting symmetry unless such an order lowers it. All this is at 0 K, for perfectly ordered crystals, without zero-point energy, spin–orbit coupling, a Hubbard U or long-range dispersion forces. Here r²SCAN relaxes each crystal first and searches its magnetic orders. HSEsol then relaxes it again on a coarser k-mesh, and its energy is corrected to the usual mesh by the change that r²SCAN shows between the two. In HSE06, where we tested it, that leaves an error of about 2 meV per atom in an insulator, and up to 20 in a metal. Where both functionals give a crystal no moments and a gap of over 0.15 eV, and r²SCAN shows that the coarser mesh displaces its structure, that is corrected in the same way.", "caveats": ["HSEsol keeps HSE06's screening length, which HSE06's authors chose partly by its agreement with 13 solids' measured band gaps, and this crystal may have been among them."]}, "structure": {"origin_choice": 2, "cell": {"a": 8.43}, "sites": [["Mn", "8a", 0.125, 0.125, 0.125], ["V", "16d", 0.5, 0.5, 0.5], ["O", "32e", 0.2628, 0.2628, 0.2628]], "relaxed_in": "HSEsol", "starting_structure": "a measured one from the Crystallography Open Database", "before_relaxation": {"space_group": "Fd-3m", "origin_choice": 2, "cell": {"a": 8.52}, "sites": [["Mn", "8a", 0.125, 0.125, 0.125], ["V", "16d", 0.5, 0.5, 0.5], ["O", "32e", 0.2633, 0.2633, 0.2633]]}}, "values": {"volume_Å3_per_atom": 10.7, "density_g_per_cm3": 4.9, "formation_energy_eV_per_atom": -2.624, "band_gap_eV": 2.26, "least_direct_gap_eV": 2.48, "magnetic_order": "ferrimagnetic", "net_spin_moment_μB_per_formula_unit": 3.0, "largest_atomic_spin_moment_μB": 3.98}, "measured": ["Measured at an unlisted temperature: a = 8.520 Å (Comptes Rendus Hebdomadaires des Seances de l'Academie des Sciences 255, 2244, 1962; COD 9014940). The relaxed volume is 3.1% smaller. In the measured cell, the relaxed fractional coordinates put every atom within 0.01 Å of its measured place."], "notes_on_the_results": {"notes": ["Relaxed MnV₂O₄: space group Fd-3m, 14 atoms in the primitive cell, 10.70 Å³ per atom, 4.90 g/cm³", "Neighbours: Mn has 4 O at 2.01 Å [MnO₄ tetrahedron]. V has 6 O at 2.01 Å [VO₆ octahedron, angles 84 to 96°]. O has 3 V at 2.01 Å and 1 Mn at 2.01 Å. The shortest V–V distance is 2.98 Å, Mn–V 3.49 Å and Mn–Mn 3.65 Å.", "Formation energy: −2.624 eV per atom, from antiferromagnetic δ-Mn (space group Im-3m, not its usual form), bcc V (space group Im-3m, ferromagnetic in the lowest state that our search found in HSEsol, unlike the real metal) and O₂ molecules.", "Magnetism: undecided, since the states that were compared may fill their orbitals differently. The results here are for the one that ends lowest, which is ferrimagnetic, with a net moment of 3.00 μB per formula unit (μ₀M = 0.467 T). That doubt is from r²SCAN's search. Spins are opposed in half of the V–V pairs at 2.98 Å and in 3/4 of the Mn–V pairs at 3.49 Å. The moments within atomic spheres, whose radii are about 0.4 of each atom's shortest bond and so grow with it, are Mn 3.98; V 1.53 and −1.48; O 0.02 μB. r²SCAN searched the magnetic orders from 11 collinear starts, and its best with opposed spins was then relaxed in HSEsol, as were parallel spins. In HSEsol it lies 42 meV per Mn or V atom below them.", "This order shifts atoms by up to 0.02 Å, which is averaged out in the structure above. Before that averaging, Mn has 4 O (3 at 2.00 and 1 at 2.04 Å).", "r²SCAN had relaxed the crystal to 10.85 Å³ per atom.", "Band gap (HSEsol): 2.26 eV, indirect. Both edges belong to the minority spin. The least direct gap within one spin is 2.48 eV, at L. On this structure r²SCAN's gap is 0.18 eV, from L to a point near k = (0.77, 0.54, 0.15), and its least direct gap within one spin is 0.49 eV. Here k is in the reciprocal axes of the conventional cell."]}, "run_times": {"this_calculation": ["r²SCAN single point, 10 runs (14 atoms, spin-polarised): from 4 s (4×4×4 k-mesh) to 29 s (6×6×6 k-mesh) on 4 vCPUs, summing to 92 s.", "r²SCAN single point, 4 runs (spin-polarised): from 7 s (14 atoms, 7×7×7 k-mesh) to 52 s (28 atoms, 64 k-points, light settings) on 16 vCPUs, summing to 1.8 min.", "r²SCAN relaxation, 3 runs (spin-polarised): from 6 s (14 atoms, 5×5×5 k-mesh, 5 steps) to 38 s (28 atoms, 64 k-points, 8 steps) on 16 vCPUs (AMD EPYC), summing to 51 s.", "r²SCAN single point, 6 runs (spin-polarised, light settings): from 16 s (14 atoms, 5×5×5 k-mesh) to 59 s (28 atoms, 64 k-points) on 4 vCPUs, summing to 2.8 min.", "r²SCAN single point (28 atoms, 64 k-points, spin-polarised, light settings): 19 s on 16 vCPUs (AMD EPYC).", "HSEsol single point, 4 runs (14 atoms, 4×4×4 k-mesh, spin-polarised): 34 s to 4.0 min each on 16 vCPUs (AMD EPYC), summing to 8.0 min.", "PBEsol+U single point, 2 runs (14 atoms, 16 k-points, spin-polarised): 6 to 10 s each on 4 vCPUs (Intel Xeon).", "PBEsol+U search for the lowest filling of the orbitals, 2 runs (14 atoms, 16 k-points, spin-polarised, light settings): 1.9 to 2.2 min each on 4 vCPUs (Intel Xeon).", "PBEsol+U single point, 4 runs (14 atoms, 16 k-points, spin-polarised): 5 to 37 s each on 4 vCPUs, summing to 82 s.", "HSEsol relaxation, 2 runs (14 atoms, 4×4×4 k-mesh, spin-polarised): 2.9 min (4 steps) and 16 min (6 steps) on 16 vCPUs.", "r²SCAN single point with band energies, 3 runs (14 atoms, 7×7×7 k-mesh, spin-polarised): from 10 s (bands at 29 k-points) to 14 s (bands at 104 k-points) on 16 vCPUs, summing to 36 s.", "HSEsol single point with band energies (14 atoms, 4×4×4 k-mesh, bands at 1 k-point, spin-polarised): 44 s on 16 vCPUs (AMD EPYC).", "Together these used 9.1 vCPU-hours."]}}